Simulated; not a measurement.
{"reaction": "[Sc(H₂O)₇]³⁺ + NO₃⁻ ⇌ [Sc(NO₃)(H₂O)₅]²⁺ + 2 H₂O", "what": "Binding of NO₃⁻, to give Sc(III) with 1 × nitrate, at a net charge of +2", "ligand": {"name": "nitrate", "as_a_neutral_molecule": "HNO₃", "SMILES_without_its_movable_protons,_and_with_its_donors_numbered": "[O-:1][N+]([O-:2])=[O:3]"}, "about": "An equilibrium in water at 25 °C and infinite dilution, of the sort that decides what wet etches, cleans and polishes dissolve and keep in solution. A complex here has one central atom, and is given in its lowest form found, with whatever number of bound waters that has. Ions and ligands are crossed to fill series, so many of these species would really precipitate, polymerise or react further, or form too slowly to be seen, and none of that is considered.", "series": ["Binding of NO₃⁻, to give M(III) with 1 × nitrate, at a net charge of +2", "Binding of L, with a charge of −1, to give Sc(III) with 1 × L, at a net charge of +2", "Binding of NO₃⁻, to give Sc(III) with n × nitrate, at a net charge of +3 − n"], "method": {"solvent": "There are two models of the water, both inside a continuum. The fuller one gives each solute 12 explicit outer waters, beyond any that are bound to its centre. The other has no outer waters. The continuum has no hydrogen bonds, and hydrates small or highly charged ions too weakly, so without outer waters a reaction that neutralises charge is often too favourable by many powers of ten.", "structures": "The learned potential OrbMol-v2, with a cheap continuum and corrections from DFT, searched the number of bound waters, the donors, the protons' places, the shape and the conformation. The lowest forms were then relaxed in B3LYP-D4 by PySCF, in C-PCM water with SMD's radii, with def2-SVP on H to F, def2-TZVP on heavier atoms (less the main groups' f functions), and diffuse functions on N, chalcogens and halogens. They were ranked by their free energy in ωB97M-V, the main method, less 8 kJ/mol for each bound water, which is our estimate of its gain from outer waters. The lowest was given outer waters, as were any close second and any likely form with one or two more bound waters, which may last only among outer ones. The lowest of those was then taken, by that method and the potential's vibrations, or by DFT's own where those were in doubt. It's used in every method. The model with no outer waters uses the form from which that cluster was begun, which needn't be its own lowest. Except under its clusters, a species is described below as it is with no outer waters.", "outer_waters": "The learned potential searched about 250 arrangements of the outer waters on that form, and B3LYP-D4 relaxed the whole of the likeliest cluster in which the solute keeps its protons and ligands. Its vibrations are from one-sided differences of DFT's forces, less the potential's estimate of their anharmonic error. A solute X has the chemical potential of X(H₂O)₁₂, less that of (H₂O)₁₂ at a twelfth of the liquid's concentration. One minimum so stands for the liquid's many arrangements. Bound waters may come off as it relaxes, which leaves more than 12 outer ones, and those further ones are subtracted at water's own chemical potential. The solute's conformation isn't searched again among the waters, so it may keep an inner hydrogen bond that they would really open. A free ligand, or an ion with only water's ligands, usually has the mean of two or three independent searches. Any CCSD(T) value with outer waters is ωB97M-V's, plus what CCSD(T) changes in the reaction without them, in which each proton is for this counted as H₃O⁺ less H₂O. There is none if a species has another form among the waters.", "free_energies": "All methods share the terms for nuclear motion: a rigid rotor with B3LYP-D4's unscaled harmonic vibrations, from differences of its forces, with Grimme's free-rotor entropy for modes under about 100 cm⁻¹. Small imaginary wavenumbers, which waters' nearly free turns often give, count as real. The terms include the spin's multiplicity and the symmetry number, which for a complex and its clusters is that of its donors on the nearest ideal polyhedron, halved if it's chiral and its ligand isn't. A linear complex has the whole molecule's, if that is larger. Other forms, conformers and orbital degeneracy aren't counted. Solutes are at 1 mol/L, and water is the pure liquid.", "energies": "Final energies are single points by PySCF, in the def2-TZVPD basis with density fitting, in SMD's continuum of water at 25 °C, with SMD18's radii for Br and I and at least 2 Å for each metal. Elements past Kr have def2's scalar-relativistic core potentials, and there is no other relativity, no spin–orbit coupling and no counterpoise correction. The second continuum is C-PCM, with 1.2 times the van der Waals radii (1.32 Å for H, and at least 2.4 Å for metals) and no surface tensions. The values in a vacuum are on the same structures. There most ions with two or more negative charges don't bind their last electrons, which only the basis holds in. CCSD(T) is a composite estimate of its basis limit in a vacuum, with ωB97M-V's solvation energy added: Hartree–Fock in quadruple zeta, MP2's correlation extrapolated from triple and quadruple zeta (both by PySCF), and Psi4's DLPNO-CCSD(T) less its local MP2 in triple zeta, with its normal cut-offs, but for a tight one on pairs and looser ones on triples. The bases are jun-cc-pV(n+d)Z for H, B to F and Al to Cl, cc-pwCVnZ for the d block, and aug-cc-pwCVnZ less its highest diffuse shell for the heavier p block, with core potentials from Cu on. The d block's outer cores and the heavier p block's d shells are correlated, and other cores are frozen. On 14 small reactions of ours, the local approximation was 0.014 eV (0.6% of their mean size) from canonical CCSD(T) on average, and at most 0.04 eV (3%), and bound every complex a little too weakly.", "water": "With outer waters, a water molecule's chemical potential is the step from (H₂O)₁₂ to (H₂O)₁₃, by the means of about 16 searches of each. Without them, it's that of one molecule in the continuum, at 55.34 mol/L.", "properties": "Charges, spins and Wiberg's bond orders are of ωB97M-V's orbitals in SMD, in intrinsic atomic orbitals that are built on the free atoms' Hartree–Fock orbitals. The frontier levels are that calculation's too, where the lowest empty one is often a diffuse state, and the dipole is about the centre of mass.", "tests": "Of 464 species that were searched again with twice the starts, 13 came out over 14 kJ/mol lower with outer waters, which is 2.5 powers of ten in a constant, and 13 as much higher. The largest fall was 25 kJ/mol. Of 925 searches of outer waters on ions that had several, 1 ended over 25 kJ/mol above their middle one, or the lower of two. Such a stray is left out, but wouldn't be noticed in a complex with a ligand, which nearly always has only one. In 189 reactions with no outer waters, ωB97M-V/def2-QZVPPD was 2.9 kJ/mol from the main method on average (4.2% of their free energies' mean size). In 189 reactions with no outer waters, ωB97M-V by Psi4 was 0.9 kJ/mol from the main method on average (1.3% of their free energies' mean size).", "runs": "The runs below include those on rival forms, whose warnings needn't apply to the forms that are used."}, "results": [{"model": "with 12 outer waters", "equation": "[Sc(H₂O)₇]³⁺ + NO₃⁻ ⇌ [Sc(NO₃)(H₂O)₅]²⁺ + 2 H₂O", "known_error": "Against 553 binding constants that were measured, or follow from measured constants, ωB97M-V's values with 12 outer waters were 2.5 powers of ten off on average (50% of their mean size), with a mean error of +1.8. The other methods' average misses were: PBE0-D3(BJ) 3.3, r²SCAN-D4 2.9, CCSD(T) 2.5 (on 131). Between like-charged cases that differ only in the ion or the ligand, the 2741 changes were off by 67% of their measured mean size, and 92% of the 1754 of a power of ten or more had the right sign. Within one oxidation state, the 2708 changes were off by 67% of their measured mean size, and 92% of the 1736 of a power of ten or more had the right sign. The check of ωB97M-V, whose marks were 2 powers of ten, 50% and 85%, was missed. For the 270 with a ligand that we class, like this one, as binding by one donor, the mean error was +0.3, with a standard deviation of 1.9. For the 51 with this case's charges, the mean error was +0.3, with a standard deviation of 2.1. For the 7 with this ion, the mean error was +0.7, with a standard deviation of 2.4. For the 27 with this ligand, the mean error was +0.6, with a standard deviation of 1.5.", "scatter": "Independent searches of one solute's outer waters scatter by about 6 kJ/mol, which here is a standard deviation of about 1.4 in the value.", "log₁₀ K of binding": {"ωB97M-V": 3.0, "PBE0-D3(BJ)": 4.7, "r²SCAN-D4": 4.0, "CCSD(T)": 4.9}, "agreement": "The 4 methods agree in sign, and span 1.9, or 63% of ωB97M-V's value. They share the structures and the model of the water, whose errors aren't in that spread."}, {"model": "with no outer waters", "equation": "[Sc(H₂O)₇]³⁺ + NO₃⁻ ⇌ [Sc(NO₃)(H₂O)₅]²⁺ + 2 H₂O", "known_error": "Against 553 binding constants that were measured, or follow from measured constants, ωB97M-V's values with no outer waters were 9.3 powers of ten off on average (185% of their mean size), with a mean error of +9.3. The other methods' average misses were: PBE0-D3(BJ) 10.0, r²SCAN-D4 10.1, LC-ωPBE-D3(BJ) 10.4, CCSD(T) 9.1 (on 188). Between like-charged cases that differ only in the ion or the ligand, the 2741 changes were off by 121% of their measured mean size, and 93% of the 1754 of a power of ten or more had the right sign. Within one oxidation state, the 2708 changes were off by 120% of their measured mean size, and 93% of the 1736 of a power of ten or more had the right sign. The check of ωB97M-V, whose marks were 2 powers of ten, 50% and 85%, was missed. For the 270 with a ligand that we class, like this one, as binding by one donor, the mean error was +6.9, with a standard deviation of 5.1. For the 51 with this case's charges, the mean error was +10.5, with a standard deviation of 5.4. For the 7 with this ion, the mean error was +13.3, with a standard deviation of 3.9. For the 27 with this ligand, the mean error was +2.0, with a standard deviation of 1.7.", "log₁₀ K of binding": {"ωB97M-V": 6.8, "PBE0-D3(BJ)": 7.0, "r²SCAN-D4": 7.5, "LC-ωPBE-D3(BJ)": 7.0, "CCSD(T)": 8.7}, "agreement": "The 5 methods agree in sign, and span 1.9, or 28% of ωB97M-V's value. They share the structures and the model of the water, whose errors aren't in that spread.", "in_another_continuum": {"ωB97M-V in C-PCM": 12.4}}], "free_energy's_parts_kJ_per_mol": {"ωB97M-V energy in a vacuum": -1155.0, "ωB97M-V SMD solvation": 1147.2, "B3LYP-D4 nuclear motion, with spin and symmetry": -31.3, "total with no outer waters": -39.1, "ωB97M-V change to the model with outer waters": 21.7, "total with 12 outer waters": -17.4}, "species": [{"species": "[Sc(H₂O)₇]³⁺", "spin": "singlet", "coordination_number": 7, "shape": "capped octahedral", "bonds_to_the_centre": [{"donor": "H₂O", "B3LYP-D4_lengths_Å": [2.16, 2.173, 2.178, 2.189, 2.195, 2.199, 2.212], "ωB97M-V_bond_orders": [0.38, 0.36, 0.37, 0.35, 0.35, 0.35, 0.33]}], "ωB97M-V_charges_e": {"Sc": 1.55, "H₂O, on average": 0.21}, "most_positive_proton": {"on": "O", "ωB97M-V_charge_e": 0.447, "B3LYP-D4_bond_length_Å": 0.972}, "ωB97M-V_levels_eV": {"highest filled": -12.753, "lowest empty": 0.235}, "ωB97M-V_dipole_D": 4.63, "ωB97M-V_SMD_solvation_energy_kJ_per_mol": -1905.3, "CCSD_T1_diagnostic": 0.0109, "B3LYP-D4_zero_point_energy_kJ_per_mol": 456.4, "symmetry_number": 3, "searched": {"relaxations by the learned potential": 264, "constitutions ranked by DFT": 11, "forms that DFT began to relax": 6}, "other_forms": [{"form": "[Sc(H₂O)₈]³⁺", "spin": "singlet", "shape": "square antiprismatic", "donors": {"H₂O": 8}, "free_energy_above_it_with_no_outer_waters_kJ_per_mol": {"ωB97M-V": 6.5, "PBE0-D3(BJ)": 12.3, "r²SCAN-D4": 4.6, "LC-ωPBE-D3(BJ)": 13.4}}, {"form": "[Sc(H₂O)₆]³⁺", "spin": "singlet", "shape": "octahedral", "donors": {"H₂O": 6}, "free_energy_above_it_with_no_outer_waters_kJ_per_mol": {"ωB97M-V": -2.6, "PBE0-D3(BJ)": -6.2, "r²SCAN-D4": 3.5, "LC-ωPBE-D3(BJ)": -10.1}}], "forms_compared_with_outer_waters": {"about": "Each is from its own search, and as DFT left it. Their free energies are by ωB97M-V and the learned potential's vibrations, and are unsure by about 10 kJ/mol. ", "forms": [{"form": "[Sc(H₂O)₇]³⁺", "spin": "singlet", "shape": "capped trigonal prismatic", "donors": {"H₂O": 7}, "free_energy_kJ_per_mol": 0}, {"form": "[Sc(H₂O)₈]³⁺", "spin": "singlet", "shape": "square antiprismatic", "donors": {"H₂O": 8}, "free_energy_kJ_per_mol": 9}]}, "its_clusters_with_outer_waters": [{"hydrogen_bonds_given_to_the_outer_waters": 12, "hydrogen_bonds_taken_from_them": 1, "ωB97M-V_charge_on_them_e": 0.93, "B3LYP-D4_bonds_to_the_centre_Å": {"H₂O": [2.141, 2.158, 2.164, 2.188, 2.199, 2.228, 2.256]}, "ωB97M-V_chemical_potential_less_that_with_no_outer_waters_kJ_per_mol": -60.4}, {"hydrogen_bonds_given_to_the_outer_waters": 13, "hydrogen_bonds_taken_from_them": 3, "ωB97M-V_charge_on_them_e": 0.87, "B3LYP-D4_bonds_to_the_centre_Å": {"H₂O": [2.143, 2.181, 2.2, 2.211, 2.22, 2.227, 2.238]}, "ωB97M-V_chemical_potential_less_that_with_no_outer_waters_kJ_per_mol": -45.9}]}, {"species": "NO₃⁻", "spin": "singlet", "ωB97M-V_most_negative_donor's_charge_e": -0.6, "ωB97M-V_levels_eV": {"highest filled": -9.76, "lowest empty": 1.329}, "ωB97M-V_dipole_D": 0.0, "ωB97M-V_SMD_solvation_energy_kJ_per_mol": -255.6, "CCSD_T1_diagnostic": 0.0188, "B3LYP-D4_zero_point_energy_kJ_per_mol": 36.6, "symmetry_number": 6, "searched": {"relaxations by the learned potential": 132, "constitutions ranked by DFT": 1, "forms that DFT began to relax": 1}, "its_clusters_with_outer_waters": [{"hydrogen_bonds_given_to_the_outer_waters": 0, "hydrogen_bonds_taken_from_them": 5, "ωB97M-V_charge_on_them_e": -0.22, "ωB97M-V_chemical_potential_less_that_with_no_outer_waters_kJ_per_mol": 8.0}, {"hydrogen_bonds_given_to_the_outer_waters": 0, "hydrogen_bonds_taken_from_them": 5, "ωB97M-V_charge_on_them_e": -0.22, "ωB97M-V_chemical_potential_less_that_with_no_outer_waters_kJ_per_mol": 6.3}, {"hydrogen_bonds_given_to_the_outer_waters": 0, "hydrogen_bonds_taken_from_them": 6, "ωB97M-V_charge_on_them_e": -0.24, "ωB97M-V_chemical_potential_less_that_with_no_outer_waters_kJ_per_mol": 8.5}]}, {"species": "[Sc(NO₃)(H₂O)₅]²⁺", "spin": "singlet", "coordination_number": 7, "shape": "pentagonal bipyramidal", "opposite_each_other": ["H₂O and H₂O", "H₂O and H₂O", "H₂O and O of NO₃", "H₂O and O of NO₃"], "bonds_to_the_centre": [{"donor": "O of NO₃", "B3LYP-D4_lengths_Å": [2.246, 2.254], "ωB97M-V_bond_orders": [0.31, 0.31]}, {"donor": "H₂O", "B3LYP-D4_lengths_Å": [2.135, 2.14, 2.149, 2.149, 2.194], "ωB97M-V_bond_orders": [0.39, 0.39, 0.39, 0.39, 0.33]}], "ωB97M-V_charges_e": {"Sc": 1.51, "NO₃": -0.6, "H₂O, on average": 0.22}, "most_positive_proton": {"on": "O", "ωB97M-V_charge_e": 0.452, "B3LYP-D4_bond_length_Å": 0.972}, "ωB97M-V_levels_eV": {"highest filled": -11.593, "lowest empty": 0.091}, "ωB97M-V_dipole_D": 16.61, "ωB97M-V_SMD_solvation_energy_kJ_per_mol": -952.1, "CCSD_T1_diagnostic": 0.0152, "B3LYP-D4_zero_point_energy_kJ_per_mol": 360.7, "symmetry_number": 2, "searched": {"relaxations by the learned potential": 176, "constitutions ranked by DFT": 14, "forms that DFT began to relax": 9}, "other_forms": [{"form": "[Sc(NO₃)(H₂O)₆]²⁺", "spin": "singlet", "shape": "square antiprismatic", "donors": {"O of NO₃": 2, "H₂O": 6}, "free_energy_above_it_with_no_outer_waters_kJ_per_mol": {"ωB97M-V": 11.7, "PBE0-D3(BJ)": 17.8, "r²SCAN-D4": 9.3, "LC-ωPBE-D3(BJ)": 19.1}}, {"form": "[Sc(NO₃)(H₂O)₇]²⁺", "spin": "singlet", "shape": "square antiprismatic", "donors": {"O of NO₃": 1, "H₂O": 7}, "free_energy_above_it_with_no_outer_waters_kJ_per_mol": {"ωB97M-V": 29.8, "PBE0-D3(BJ)": 36.9, "r²SCAN-D4": 27.7, "LC-ωPBE-D3(BJ)": 41.5}}], "B3LYP-D4_harmonic_wavenumbers_cm⁻¹": "6i 59 71 85 89 97 112 129 136 140 144 156 168 173 177 204 218 228 243 260 262 266 320 357 377 397 406 427 523 534 537 557 573 721 782 793 1094 1296 1556 1564 1566 1574 1576 1581 3732 3734 3735 3743 3744 3808 3811 3813 3827 3827", "B3LYP-D4_atoms_Å": "Sc 0.000 0.000 0.000; O -1.528 -1.657 0.000; N -0.893 -2.383 -0.830; O -1.289 -3.461 -1.203; O 0.200 -1.868 -1.231; O 0.691 1.962 0.696; O 1.822 0.221 -1.118; O -1.515 0.596 1.403; O 1.069 -0.962 1.578; O -1.090 0.950 -1.578; H 1.571 2.028 1.104; H 0.610 2.723 0.095; H 2.389 1.009 -1.120; H 2.172 -0.400 -1.777; H -1.427 1.366 1.988; H -2.232 0.038 1.747; H 1.861 -1.506 1.430; H 0.643 -1.287 2.389; H -2.061 0.984 -1.583; H -0.800 0.902 -2.505", "forms_compared_with_outer_waters": {"about": "Each is from its own search, and as DFT left it. Their free energies are by ωB97M-V and the learned potential's vibrations, and are unsure by about 10 kJ/mol. ", "forms": [{"form": "[Sc(NO₃)(H₂O)₅]²⁺", "spin": "singlet", "shape": "pentagonal bipyramidal", "donors": {"O of NO₃": 2, "H₂O": 5}, "free_energy_kJ_per_mol": 0}, {"form": "[Sc(NO₃)(H₂O)₆]²⁺", "spin": "singlet", "shape": "dodecahedral", "donors": {"O of NO₃": 2, "H₂O": 6}, "free_energy_kJ_per_mol": 7}]}, "its_clusters_with_outer_waters": [{"hydrogen_bonds_given_to_the_outer_waters": 10, "hydrogen_bonds_taken_from_them": 2, "ωB97M-V_charge_on_them_e": 0.79, "B3LYP-D4_bonds_to_the_centre_Å": {"O of NO₃": [2.285, 2.314], "H₂O": [2.121, 2.141, 2.144, 2.148, 2.195]}, "ωB97M-V_chemical_potential_less_that_with_no_outer_waters_kJ_per_mol": -41.9}], "the_first_cluster's_B3LYP-D4_atoms_Å": "Sc 0.000 0.000 0.000; O -1.464 -1.786 -0.142; N -0.913 -2.285 -1.166; O -1.305 -3.306 -1.696; O 0.088 -1.632 -1.597; O 0.464 1.963 0.719; O 1.710 0.500 -1.282; O -1.149 0.081 1.781; O 1.367 -1.177 1.167; O -1.395 0.971 -1.307; H 1.178 2.089 1.396; H 0.415 2.766 0.140; H 2.451 0.944 -0.781; H 2.155 -0.247 -1.770; H -1.537 0.910 2.153; H -1.484 -0.716 2.283; H 2.303 -1.313 0.842; H 1.440 -0.904 2.122; H -1.912 1.716 -0.870; H -0.937 1.392 -2.076; O 5.712 3.053 -0.741; H 5.366 3.743 -1.329; H 6.190 3.541 -0.051; O -1.880 -2.148 3.022; H -1.182 -2.759 2.678; H -1.743 -2.117 3.981; O 3.770 1.359 0.201; H 4.456 1.999 -0.106; H 3.427 1.686 1.062; O 3.881 -1.335 0.298; H 4.560 -1.742 0.857; H 4.041 -0.357 0.316; O 3.130 -1.533 -2.341; H 3.828 -1.235 -2.944; H 3.571 -1.631 -1.466; O 0.015 4.024 -0.958; H 0.519 4.851 -0.974; H 0.182 3.576 -1.819; O 0.347 2.213 -2.990; H 1.024 1.629 -2.580; H 0.496 2.191 -3.947; O -2.526 3.080 -0.160; H -2.466 2.914 0.806; H -1.739 3.626 -0.370; O -2.246 2.424 2.574; H -1.649 3.010 3.066; H -3.057 2.384 3.106; O 1.569 -0.327 3.708; H 2.133 -0.832 4.315; H 0.700 -0.282 4.139; O 2.433 2.015 2.537; H 2.571 2.753 3.149; H 2.190 1.234 3.088; O 0.103 -3.637 1.832; H 0.697 -4.123 2.424; H 0.624 -2.864 1.528"}], "run_times": ["a search by a learned potential (OrbMol-v2, with a cheap continuum), with single points by B3LYP-D4 in C-PCM water in PySCF, 3 runs (3 to 28 atoms): 18 to 490 s each on 8 vCPUs (AMD EPYC).", "relaxation of the likeliest forms by B3LYP-D4 in C-PCM water, in PySCF, 2 runs (26 to 28 atoms): 614 to 937 s each on 8 vCPUs (AMD EPYC, Intel Xeon).", "a search by a learned potential (OrbMol-v2, with a cheap continuum), with single points and forces by B3LYP-D4 in C-PCM water in PySCF, 2 runs (26 to 28 atoms): 324 to 651 s each on 8 vCPUs (AMD EPYC).", "relaxation of the likeliest forms by B3LYP-D4 in C-PCM water, in PySCF, 2 runs (3 to 4 atoms): 17 to 21 s each on 4 vCPUs (AMD EPYC).", "vibrations by B3LYP-D4 in C-PCM water, in PySCF, 2 runs (3 to 4 atoms): 5 to 14 s each on 4 vCPUs (AMD EPYC, Intel Xeon).", "def2-TZVPD single points in PySCF, in four functionals in SMD water, and in ωB97M-V also in C-PCM and a vacuum, 10 runs (3 to 26 atoms): 11 to 1,469 s each on 4 vCPUs (AMD EPYC, Intel Xeon).", "vibrations by B3LYP-D4 in C-PCM water, in PySCF, 6 runs (19 to 26 atoms): 213 to 1,078 s each on 16 vCPUs (AMD EPYC, Intel Xeon).", "a search of outer waters by a learned potential (OrbMol-v2, with a cheap continuum), 10 runs (40 to 62 atoms): 620 to 1,998 s each on 32 vCPUs (AMD EPYC, Intel Xeon).", "relaxation with outer waters by B3LYP-D4 in C-PCM water, in PySCF, 9 runs (40 to 61 atoms): 320 to 1,774 s each on 16 vCPUs (AMD EPYC, Intel Xeon).", "def2-TZVPD single points in PySCF, in three functionals in SMD water, 6 runs (56 to 61 atoms): 650 to 1,239 s each on 32 vCPUs (AMD EPYC, Intel Xeon).", "vibrations with outer waters by B3LYP-D4 in C-PCM water, in PySCF, 10 runs (40 to 58 atoms): 1,091 to 2,976 s each on 32 vCPUs (AMD EPYC, Intel Xeon).", "def2-TZVPD single points in PySCF, in three functionals in SMD water, 3 runs (40 atoms): 1,095 to 1,129 s each on 8 vCPUs (Intel Xeon).", "relaxation with outer waters by B3LYP-D4 in C-PCM water, in PySCF (62 atoms): 6,522 s on 32 vCPUs (Intel Xeon)."]}